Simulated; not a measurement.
{"formula": "LaGaAl", "space_group": "P-6m2", "property": "Bader charges", "method": {"name": "r²SCAN, with Bader's analysis of the density", "program": "our DFT code", "known_error": "In our tests on over 100 crystals, our DFT code's and VASP's mean charges of an element differed by 0.01 e in the median, and by about 0.3 e at most, in perchlorates, where our DFT code's match a calculation with all the electrons."}, "notes": ["A Bader charge is not an oxidation state: in a salt it's usually smaller, and in an alloy it also counts how the atoms share the space.", "Our own script averages the atoms' charges, and gives any maximum of the density on a bond between two like atoms of a non-metal or metalloid to those atoms.", "Electrons between the atoms, as in an electride, count as an atom's unless the density has a maximum there."], "structure": {"cell": {"a": 4.358, "c": 4.505}, "sites": [["La", "1a", 0, 0, 0], ["Ga", "1d", "1/3", "2/3", 0.5], ["Al", "1f", "2/3", "1/3", 0.5]], "relaxed_in": "r²SCAN", "starting_structure": "a calculated one from the Alexandria database"}, "values": {"mean_charges_e": {"La": 1.43, "Ga": -2.01, "Al": 0.58}, "mean_basin_volumes_Å3": {"La": 24.7, "Ga": 31.9, "Al": 17.5}}, "ground_state": {"method": "r²SCAN", "program": "our DFT code", "energy_above_hull_meV_per_atom": 0, "magnetic_order": "none"}, "run_times": {"this_property": ["Our DFT code, r²SCAN single point with Bader charges (3 atoms, 15×15×15 k-mesh): 16 s on 4 vCPUs (AMD EPYC)."]}}